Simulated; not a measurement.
{"formula": "Ba2PdZn4Ge3", "space_group": "P-4m2", "property": "electric field gradients and quadrupole couplings", "method": {"name": "r²SCAN", "program": "our DFT code", "known_error": "In our tests on 74 crystals, 83 quadrupole couplings of various elements lay typically 10% from the measured ones, and within 25% four times in five, though small ones can be far off."}, "notes": ["The gradients are for atoms at rest. Vzz is the tensor's principal value of largest size. A coupling is the size of eQVzz/h, for the isotope's tabulated quadrupole moment Q (Stone, IAEA, INDC(NDS)-0833, 2021). A site's number counts its element's sites in the structure's order.", "The gradient at Pd is what is left of large parts that cancel. In our repeats of gradients over 0.3 × 10²¹ V/m² that passed our other checks, our DFT code's and VASP's sizes differed by over a quarter at 3 of 36 sites of Pd and 12 of 55 of Pt."], "caution": "Some of these results are doubtful; see the notes after them.", "values": {"sites": {"Ba": {"Vzz_1e21_V_per_m2": -2.75, "asymmetry": 0.73, "isotope": "137Ba", "quadrupole_coupling_size_MHz": 15.7, "highest_NQR_line_MHz": 8.5}, "Pd": {"Vzz_1e21_V_per_m2": 10.3, "asymmetry": 0.0, "isotope": "105Pd", "quadrupole_coupling_size_MHz": 164, "highest_NQR_line_MHz": 49.3}, "Zn1": {"Vzz_1e21_V_per_m2": -1.98, "asymmetry": 0.0, "Vzz_axis": "along c", "isotope": "67Zn", "quadrupole_coupling_size_MHz": 5.85, "highest_NQR_line_MHz": 1.76}, "Zn2": {"Vzz_1e21_V_per_m2": -1.4, "asymmetry": 0.0, "Vzz_axis": "along c", "isotope": "67Zn", "quadrupole_coupling_size_MHz": 4.14, "highest_NQR_line_MHz": 1.24}, "Zn3": {"Vzz_1e21_V_per_m2": 2.34, "asymmetry": 0.28, "Vzz_axis": "at right angles to c", "isotope": "67Zn", "quadrupole_coupling_size_MHz": 6.9, "highest_NQR_line_MHz": 2.04}, "Ge1": {"Vzz_1e21_V_per_m2": -12.4, "asymmetry": 0.0, "isotope": "73Ge", "quadrupole_coupling_size_MHz": 58.9, "highest_NQR_line_MHz": 9.82}, "Ge2": {"Vzz_1e21_V_per_m2": 1.98, "asymmetry": 0.67, "isotope": "73Ge", "quadrupole_coupling_size_MHz": 9.39, "highest_NQR_line_MHz": 1.51}}}, "structure": {"cell": {"a": 4.509, "c": 10.466}, "sites": [["Ba", "2g", 0, 0.5, 0.2489], ["Pd", "1a", 0, 0, 0], ["Zn", "1c", 0.5, 0.5, 0.5], ["Zn", "1d", 0, 0, 0.5], ["Zn", "2g", 0, 0.5, 0.8804], ["Ge", "1b", 0.5, 0.5, 0], ["Ge", "2g", 0, 0.5, 0.6312]], "relaxed_in": "r²SCAN", "starting_structure": "a calculated one from the Alexandria database"}, "ground_state": {"method": "r²SCAN", "program": "our DFT code", "energy_above_hull_meV_per_atom": 48, "magnetic_order": "none"}, "notes_on_the_results": {"notes": ["At Ba, Pd, Ge1 and Ge2, a coarser mesh of k-points may change the gradient by up to a quarter, or by 0.04 × 10²¹ V/m² where it is small."]}, "run_times": {"this_property": ["Our DFT code, r²SCAN single point with electric field gradients (10 atoms, 1,960 k-points): 32 s on 16 vCPUs (AMD EPYC).", "Our DFT code, r²SCAN single point with electric field gradients (10 atoms, 864 k-points): 55 s on 4 vCPUs (AMD EPYC).", "Together these used 12 vCPU-minutes."]}}